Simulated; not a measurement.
{"formula": "Hf3N4", "space_group": "I-43d", "property": "relaxed structure and ground state", "method": {"name": "LAK", "program": "VASP 6.6.1", "in_general": "The crystal is relaxed with density functional theory in VASP, a plane-wave PAW code, using LAK, a meta-GGA functional, with spin. DFT starts from a learned potential's guess (PET-MAD or PET-OMat) where that lies near the starting structure, and from the starting structure too where the guess goes far. A few collinear magnetic orders are tried wherever a moment survives, and the relaxation keeps the starting symmetry unless such an order lowers it. All this is at 0 K, for perfectly ordered crystals, without zero-point energy, spin–orbit coupling, a Hubbard U or long-range dispersion forces. VASP gives the energies, forces and stresses, and our own optimiser moves the atoms and the cell, with the stress corrected for the finite cutoff."}, "values": {"volume_Å3_per_atom": 11.0, "density_g_per_cm3": 12.75, "formation_energy_eV_per_atom": -1.677, "band_gap_eV": 1.58, "least_direct_gap_eV": 1.58, "magnetic_order": "none"}, "structure": {"cell": {"a": 6.754}, "sites": [["Hf", "12a", 0.375, 0, 0.25], ["N", "16c", 0.0641, 0.0641, 0.0641]], "relaxed_in": "LAK", "starting_structure": "a measured one from the Crystallography Open Database", "before_relaxation": {"space_group": "I-43d", "cell": {"a": 6.701}, "sites": [["Hf", "12a", 0.375, 0, 0.25], ["N", "16c", 0.063, 0.063, 0.063]]}}, "measured": ["Measured at an unlisted temperature: a = 6.701 Å (Zerr et al., Nature Materials, 2003; COD 1533300). That crystal was made under high pressure. The relaxed volume is 2.4% larger. In the measured cell, the relaxed fractional coordinates put every atom within 0.02 Å of its measured place."], "notes_on_the_results": {"notes": ["Relaxed Hf₃N₄: space group I-43d, 14 atoms in the primitive cell, 11.00 Å³ per atom, 12.75 g/cm³", "Neighbours: Hf has 8 N (4 at 2.20 and 4 at 2.48 Å) and 12 Hf (8 at 3.16 and 4 at 3.78 Å). N has 6 Hf (3 at 2.20 and 3 at 2.48 Å).", "Formation energy: −1.677 eV per atom, from hcp Hf (space group P6_3/mmc) and N₂ molecules.", "Magnetism: no moments survive from a start with parallel spins.", "Band gap (LAK): 1.58 eV, direct, at Γ."]}, "run_times": {"this_calculation": ["VASP, LAK single point, 2 runs (14 atoms): 2.2 min (5×5×5 k-mesh) and 2.6 min (32 k-points, spin-polarised, light settings) on 4 vCPUs (AMD EPYC).", "The learned potential PET-OMat, finite-difference Hessian to precondition DFT's relaxation (14 atoms): 8 s on 4 vCPUs (AMD EPYC).", "VASP, LAK relaxation (14 atoms, 32 k-points, 4 steps): 5.6 min on 4 vCPUs (AMD EPYC).", "VASP, LAK single point with band energies (14 atoms, 4×4×4 k-mesh, bands at 34 k-points): 5.9 min on 4 vCPUs (AMD EPYC).", "Together these used 66 vCPU-minutes."]}}